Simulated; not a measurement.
{"film": "amorphous InGaZnO₄ of low density (5.53 g/cm³)", "defect": "an oxygen vacancy", "method": "Plane-wave PAW DFT in VASP 6.6.1, with the potentials In_d, Ga_d_GW, Zn, O and H, at 450 eV, in a periodic amorphous cell of about 72 metal atoms, made self-consistent at the one k-point (¼, ¼, ¼). Each run begins with a rough one in PBEsol, which in a charged cell gives a BRMIX warning, as it starts from neutral atoms. Every run is a single point at a structure that r²SCAN relaxed in our DFT code, in a cell that a learned potential had quenched. A defect's structure is a minimum from a search about one site. It needn't be the lowest there, nor its charge the stable one. The cell has one defect for about 100 O, and a uniform background cancels any charge. Its O are matched to the perfect film's by the least movement, which also names any vacant site, and a distance from the defect is from the nearest of that site and its H. The O K edge is the absorption of X-rays by one O's 1s electron, in the dipole approximation, as the mean of three polarisations. The cell is made self-consistent, without spin, with a whole 1s electron or half of one taken from that O and from the cell, in the meta-GGA r²SCAN or LAK. With that density held, the empty levels are found at four special k-points. A line's energy is its level, plus the cost in total energy of the whole hole in the same functional, plus one constant for each method, which puts crystalline ZnO's highest peak at 537.6 eV, the median of seven published spectra, which span 1.1 eV. Lines are Gaussians, 1 eV wide at half height, and there are no vibrations or excitations of a second electron. Everything is for 528 to 548 eV. The edge is where the cross-section first reaches 0.25 Mb, the mean energy is weighted by it, and a peak is a maximum that stands out by 3% of the highest. An initial-state shift is the depth of r²SCAN's 1s level with no hole, less the mean in the perfect cell. For that, the levels of the half of the atoms that lie furthest from the defect are aligned with the perfect cell's. The O is the hydroxyl's, or at a vacancy the one within 4 Å whose level the vacancy changes most, up or down. It's compared with the O at the same site of the perfect film. A film's spectrum would be the mean over all its O. In, Ga and Zn count as bonded to O within 2.65, 2.35 and 2.5 Å, and to H within 2.45, 2.2 and 2.25, and H to O within 1.3.", "film's_making": "The film is modelled by 8 cubic, periodic and stoichiometric cells of 168 atoms, with no surface and no hydrogen of their own. A learned potential cooled each from a melt, at 10 K/ps from 1,900 to 700 K, in a swollen box that it then released, which left it less dense, with wider voids. r²SCAN relaxed the cells to zero pressure, though a cube keeps a shear stress of about 1 GPa, and aged them: it put a vacancy (neutral, and +2) or a proton at each O, or a hydride beside each metal atom, relaxed, undid that and relaxed again, and kept any form that was over 0.04 eV lower with no O–O or metal–metal bond. A wider search can still find lower ones. A sputtered or ALD film isn't made so, and its structure may differ.", "known_errors": "At three sites in r²SCAN with a whole hole, a 3×3×3 mesh in place of the four k-points changed the cross-section by 1% on average, and moved the edge and peaks by at most 0.1 eV, though a faint peak can come or go. No larger cell was tried, and no second code has repeated a spectrum.", "lab_check": "Six measured peaks of crystalline β-Ga₂O₃, In₂O₃ and Mg(OH)₂ were compared with our nearest ones. On the scale that we had fixed beforehand, from the highest peaks of ZnO and MgO, r²SCAN's with a whole hole were 1.0 eV off on average, or 30% of the peaks' spacing, which misses our bar of 15%. That matched different peaks of MgO, so after seeing the spectra we set the scale here on ZnO alone. On it the miss is 0.5 eV (15%) with a whole hole in either functional, which is no fresh test. Half a hole does as well on the oxides, but gives no separate first peak in the hydroxide. The heights weren't checked, and we found no measured spectrum of a film like these or of a defect.", "series": "O K edges: oxygen vacancies in amorphous InGaZnO₄ of low density (5.53 g/cm³)", "cell": {"name": "cell 6, site 164", "atoms_with_no_defect": "In24 Ga24 Zn24 O96", "side_Å": 13.27, "film's_density_g/cm³": 5.53}, "charge": "0", "metals_about_the_vacant_site_in_the_perfect_film": "InGaZn2", "atoms_within_4_Å_of_the_defect_or_described_below,_by_their_numbers_in_this_cell,_xyz_in_Å": "the vacant site: 0.00 0.00 0.00; Ga 43: 1.48 -0.67 -0.08; Zn 69: 0.03 0.85 -1.53; In 7: -1.22 1.50 1.02; Zn 53: -1.87 -1.74 0.67; O 108: -1.51 1.97 -0.97; O 166: -0.43 -2.71 -0.16; O 113: -2.04 -0.22 1.97; O 129: 0.51 2.56 1.38; O 93: 1.74 -1.71 -1.71; O 87: 3.04 0.35 0.43; O 154: 2.07 -2.09 1.00; O 143: -2.80 -1.08 -0.97; O 119: -0.87 0.04 -3.11; O 80: 1.19 2.02 -2.55; Ga 32: 0.41 -3.02 -1.74; In 17: 2.52 2.25 1.07; Ga 34: -2.06 -1.30 -2.63", "O": "atom 113", "is": "the most changed O within 4 Å", "neighbours_(and_how_many_O_each_metal_has)": "Zn at 2.01 Å (4 O), Zn at 2.10 Å (4 O), In at 2.13 Å (4 O), In at 2.28 Å (6 O)", "from_the_defect_Å": 2.85, "in_the_perfect_film": "Zn at 2.02 Å (5 O), Zn at 2.06 Å (4 O), In at 2.17 Å (5 O), In at 2.22 Å (6 O)", "moved_from_there_Å": 0.1, "initial-state_shift_in_r²SCAN_eV": 0.66, "of_which_the_change_from_the_perfect_film_eV": 0.29, "absorption_in_the_perfect_film": {"cross-section_in_Mb_at_every_0.5_eV_from_528_eV": {"r²SCAN, whole hole": "0.00 0.00 0.00 0.00 0.00 0.01 0.04 0.13 0.34 0.61 0.81 0.97 1.16 1.25 1.10 0.90 0.69 0.56 0.58 0.66 0.75 0.74 0.57 0.44 0.41 0.40 0.41 0.45 0.46 0.42 0.39 0.38 0.34 0.30 0.27 0.28 0.29 0.30 0.31 0.33 0.34", "r²SCAN, half a hole": "0.00 0.00 0.00 0.00 0.01 0.03 0.09 0.21 0.36 0.52 0.74 1.03 1.25 1.24 1.15 1.07 0.86 0.76 0.77 0.89 1.02 0.89 0.71 0.60 0.54 0.53 0.57 0.59 0.55 0.51 0.49 0.46 0.39 0.35 0.33 0.32 0.33 0.34 0.36 0.37 0.37", "LAK, whole hole": "0.00 0.00 0.00 0.00 0.00 0.01 0.05 0.15 0.38 0.63 0.83 1.00 1.20 1.24 1.04 0.84 0.61 0.51 0.56 0.64 0.72 0.67 0.52 0.43 0.40 0.39 0.41 0.46 0.45 0.41 0.38 0.37 0.34 0.29 0.27 0.27 0.28 0.29 0.31 0.33 0.34"}, "peaks_in_eV_(and_Mb)": {"r²SCAN, whole hole": "534.4 (1.25), 538.2 (0.77), 541.8 (0.46)", "r²SCAN, half a hole": "534.2 (1.28), 538.0 (1.02), 541.4 (0.60)", "LAK, whole hole": "534.3 (1.27), 538.1 (0.72), 541.7 (0.46)"}, "edge_eV": {"r²SCAN, whole hole": 531.82, "r²SCAN, half a hole": 531.62, "LAK, whole hole": 531.75}, "mean_energy_eV": {"r²SCAN, whole hole": 538.1, "r²SCAN, half a hole": 538.28, "LAK, whole hole": 538.05}}, "absorption_with_the_defect": {"cross-section_in_Mb_at_every_0.5_eV_from_528_eV": {"r²SCAN, whole hole": "0.00 0.00 0.00 0.00 0.00 0.01 0.08 0.26 0.59 0.81 0.78 0.79 0.95 1.10 1.01 0.85 0.77 0.66 0.63 0.68 0.72 0.70 0.53 0.39 0.36 0.36 0.37 0.41 0.43 0.40 0.36 0.35 0.33 0.29 0.27 0.28 0.31 0.32 0.34 0.36 0.38", "r²SCAN, half a hole": "0.00 0.00 0.00 0.00 0.01 0.04 0.15 0.39 0.69 0.81 0.81 0.88 1.00 1.06 1.04 1.04 0.95 0.85 0.85 0.92 1.00 0.86 0.63 0.53 0.49 0.47 0.50 0.53 0.51 0.46 0.45 0.43 0.37 0.32 0.32 0.33 0.34 0.36 0.39 0.41 0.41", "LAK, whole hole": "0.00 0.00 0.00 0.00 0.00 0.02 0.09 0.28 0.61 0.80 0.78 0.81 0.98 1.09 0.95 0.81 0.72 0.62 0.60 0.66 0.69 0.64 0.49 0.37 0.36 0.35 0.37 0.41 0.42 0.38 0.35 0.35 0.33 0.29 0.27 0.28 0.30 0.31 0.33 0.36 0.38"}, "peaks_in_eV_(and_Mb)": {"r²SCAN, whole hole": "532.6 (0.82), 534.5 (1.10), 538.2 (0.73), 542.0 (0.43)", "r²SCAN, half a hole": "534.4 (1.06), 538.0 (1.00), 541.5 (0.53)", "LAK, whole hole": "532.6 (0.81), 534.4 (1.09), 538.1 (0.69), 541.9 (0.42)"}, "edge_eV": {"r²SCAN, whole hole": 531.48, "r²SCAN, half a hole": 531.26, "LAK, whole hole": 531.44}, "mean_energy_eV": {"r²SCAN, whole hole": 538.03, "r²SCAN, half a hole": 538.09, "LAK, whole hole": 537.99}}, "change_from_the_perfect_film_eV": {"edge": {"r²SCAN, whole hole": -0.33, "r²SCAN, half a hole": -0.36, "LAK, whole hole": -0.31}, "mean energy": {"r²SCAN, whole hole": -0.07, "r²SCAN, half a hole": -0.19, "LAK, whole hole": -0.06}}, "run_times": ["r²SCAN ground state, with core levels and field gradients, in VASP, 2 runs (167 to 168 atoms): 677 to 847 s each on 16 vCPUs (Intel Xeon).", "r²SCAN single point with a core hole, and its absorption at that density, in VASP, 2 runs (167 to 168 atoms): 2,172 to 2,241 s each on 16 vCPUs (AMD EPYC).", "r²SCAN single point with half a core hole, and its absorption at that density, in VASP, 2 runs (167 to 168 atoms): 2,095 to 2,434 s each on 16 vCPUs (AMD EPYC, Intel Xeon).", "LAK single point with a core hole, and its absorption at that density, in VASP, 2 runs (167 to 168 atoms): 2,428 to 3,103 s each on 16 vCPUs (Intel Xeon).", "LAK ground state, with core levels and field gradients, in VASP, 2 runs (167 to 168 atoms): 924 to 1,141 s each on 16 vCPUs (AMD EPYC)."]}